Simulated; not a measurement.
{"title": "On amorphous AlF₃, AlCl(CH₃)₂ hands one CH₃ to one Al atom, and leaves with one of the surface's halogen atoms", "sort": "barrier of a ligand exchange", "process": "A model of a step in thermal atomic layer etching. Materials and reagents are varied systematically, so this pair needn't be a known or workable etch.", "equation": "F* + AlCl(CH₃)₂ → CH₃* + AlFCl(CH₃)", "notation": "A star marks what is bound to the surface. Each gas is the one written molecule, though some would condense or form dimers, as those of Al and Ga do strongly.", "surface": "amorphous AlF₃. The reacting atom is one of the top Al atoms, chosen for its low coordination. It starts with 5 F as neighbours, of which 1 F is terminal. Only paths that hand the ligand to that atom were searched.", "series": [{"series": "On fluorides and fluorinated surfaces, AlCl(CH₃)₂ hands one CH₃ to a metal atom, and leaves with one of the surface's halogen atoms", "what_changes": "the surface", "here": "amorphous AlF₃"}, {"series": "On surfaces of AlF₃, AlCl(CH₃)₂ hands one CH₃ to a metal atom, and leaves with one of the surface's halogen atoms", "what_changes": "the face or the site", "here": "amorphous AlF₃"}, {"series": "On amorphous AlF₃, a reagent hands one CH₃ to one Al atom, and leaves with one of the surface's halogen atoms", "what_changes": "the reagent", "here": "AlCl(CH₃)₂"}], "method": {"slab": "The slab is the lowest of 16 melts that were quenched within about 25 ps by the learned potential PET-MAD with D3(BJ). Both its sides were relaxed in r²SCAN+rVV10 before its lowest atoms were held. For this record DFT relaxed all but the 46 held atoms of the slab's 104 (Al₂₆F₇₈), in a periodic cell of 11.80 by 11.80 Å at 90° (1.39 nm²) that is 27.5 Å high.", "dft": "Plane-wave PAW DFT, with a cutoff of 570 eV (around which the plane waves fade out), the Γ point alone, Gaussian smearing of 0.02 eV and a dipole correction. Each gas is one molecule in a box, at the same cutoff. Structures were converged on r²SCAN+rVV10's own forces, to 0.03 eV/Å unless a doubt says otherwise, by our optimiser, in which a learned potential only chooses the next point. Each energy is then a single point with a search for lower electronic states, magnetic ones included. The values in HSE06-D3(BJ), rev-vdW-DF2, RPBE and ωB97M-V are such single points on r²SCAN+rVV10's structures, and not those methods' own minima or saddles. RPBE has no dispersion term, so can put a state that dispersion binds, as it does a large adsorbed molecule, far too high.", "search": "Paths were searched with the potential PET-MAD (PET-MAD-S 1.6, learned from r²SCAN without spin), with D3(BJ) added. From 30 choices of reacting atoms it relaxed 224 poses with the bonds half made, tried to climb from 40 of them to saddles, and drove the bonds from 20 other starts, and found 29 paths, repeats included. The choices were of these sorts: Al goes to a terminal F of the same Al atom; Al goes to a bridging F of the same Al atom; Al goes to a bridging F that isn't bonded to that Al atom. 3 of the lowest paths were then tried in DFT. The record gives one that runs downhill from the gas if there is one, and otherwise the lowest, preferring those without side reactions. Each saddle has a negative curvature in DFT, and was followed down on both sides. A lower path, or another reaction altogether, may exist. Any barrier between the gas and the path's start wasn't searched for in DFT. Where a path's products lie above its saddle, it was ranked mostly by their energy in the potential. The potential also searched for deeper bound states, from about 30 starts in which the ligand had already passed. By the potential, none was deep enough for its rise to the products to exceed the path's largest.", "zero_point_terms": "They are harmonic, from the vibrations of 16 atoms at and around the reacting bonds, with all the others held.", "warnings": "The optimiser's points go through the program's interface for dynamics, which can warn of a trajectory's energy whenever the search jumps to an unrelated structure. A real change of electronic state at a given structure shows against its single point, and is then listed as a doubt."}, "known_errors": ["This sort missed our check against the temperatures at which chlorosilanes begin to exchange Cl for F on fluoride powders, which tests only an order. Over 14 cases, the path's highest point over the free reagent in r²SCAN+rVV10 put 16 of 22 like pairs (73%) in the measured order, where the mark was 75% and chance gives 50%. No other reagent or sort of surface was tested. Si(CH₃)₄, which doesn't react, lay above SiCl₄ on 5 of the 5 fluorides that have both values, where the mark was 5 of 6. No single step's measured barrier was found.", "A search with twice the effort and another seed led DFT to a highest saddle or a product over 0.1 eV lower in 8 of 28 repeated cases (by up to 1.19 eV), and to another sort of outcome in 3. On bare oxides alone, it found a lower one in 4 of 7. A finer k-mesh changed 14 cases' energies by 0.003 eV on average (0.4% of their mean size), and by at most 0.01.", "Molecules and crystals passed our check of the changes between like cases, against measured or tabulated enthalpies, which include the vibrations that these energies lack. r²SCAN+rVV10's mean errors, with their shares of the enthalpies' mean size, were 0.17 eV (5%) for 19 sublimations of halides, 0.10 eV (9%) for 13 gaseous dimers and adducts, 0.31 eV (33%) for 9 gas reactions that each exchange two to four F for Cl (half of it from InF₃ alone) and 0.33 eV (35%) for 4 reactions that form gaseous acetylacetonates. In the first two groups its values mostly lie above the enthalpies. On r²SCAN+rVV10's structures the four shares were 4, 8, 50 and 52% in HSE06-D3(BJ); 11, 10, 39 and 46% in rev-vdW-DF2; 43, 42, 41 and 53% in RPBE; 4, 5, 35 and 24% in ωB97M-V.", "Energies are electronic ones, extrapolated to no smearing, with no zero-point, thermal or entropy terms and no spin–orbit coupling. They hold for this slab and coverage, and the slab's size wasn't varied for this case."], "doubts": ["An amorphous surface has many unlike sites, and this is one site of one small model.", "Some of these results are doubtful; see the notes after them."], "reacting_bonds": {"site_and_mechanism": "Al goes to a terminal F of the same Al atom", "bonds_to_form": ["C107–Al17", "Al105–F99"], "bonds_to_break": ["Al105–C107"], "bonds_free_to_break_or_stay": ["F99–Al17"]}, "outcome": "One saddle was found on the path. The step's largest rise is from the adsorbed complex to the products apart.", "values": [{"quantity": "barrier", "definition": "The energy of the saddle less that of the adsorbed complex. The path itself starts 1.13 eV above the latter, and no barrier between those two was calculated.", "eV": {"r²SCAN+rVV10": 1.35, "HSE06-D3(BJ)": 1.47, "rev-vdW-DF2": 1.25, "RPBE": 1.21, "ωB97M-V": 1.31}, "agreement": "The slab's 4 methods with dispersion span 0.22 eV, or 16% of r²SCAN+rVV10's value.", "zero_point_term_to_add_eV": {"r²SCAN+rVV10": -0.03}}, {"quantity": "saddle's energy from the gas", "definition": "The energy of the saddle less that of the reactants apart. It's negative where the saddle lies below the gas's level.", "eV": {"r²SCAN+rVV10": -0.78, "HSE06-D3(BJ)": -0.66, "rev-vdW-DF2": -0.59, "RPBE": 0.16, "ωB97M-V": -0.76}, "agreement": "The slab's 4 methods with dispersion agree on the sign, and span 0.19 eV, or 24% of r²SCAN+rVV10's value. RPBE, without dispersion, has the opposite sign to r²SCAN+rVV10.", "zero_point_term_to_add_eV": {"r²SCAN+rVV10": 0.04}}, {"quantity": "reverse barrier", "definition": "The energy of the saddle less that of the path's end.", "eV": {"r²SCAN+rVV10": 1.13, "HSE06-D3(BJ)": 1.16, "rev-vdW-DF2": 1.06, "RPBE": 1.02, "ωB97M-V": 1.09}, "agreement": "The slab's 4 methods with dispersion span 0.10 eV, or 9% of r²SCAN+rVV10's value.", "zero_point_term_to_add_eV": {"r²SCAN+rVV10": -0.02}}, {"quantity": "largest rise", "definition": "Each method's own largest rise from one state to a later one, between the reactants and the products, among the states that it calculated. In r²SCAN+rVV10 it's from the adsorbed complex to the products apart.", "eV": {"r²SCAN+rVV10": 2.06, "HSE06-D3(BJ)": 2.05, "rev-vdW-DF2": 1.72, "RPBE": 1.21, "ωB97M-V": 1.97}, "agreement": "The slab's 4 methods with dispersion span 0.34 eV, or 17% of r²SCAN+rVV10's value.", "zero_point_term_to_add_eV": {"r²SCAN+rVV10": -0.06}}, {"quantity": "adsorption energy", "definition": "The energy of the adsorbed complex less that of the reactants apart. It's negative where the gas binds. That state is a chemically bound adduct, with Al105–F83 formed. Only places near the reacting sites were searched.", "eV": {"r²SCAN+rVV10": -2.12, "HSE06-D3(BJ)": -2.13, "rev-vdW-DF2": -1.84, "RPBE": -1.05, "ωB97M-V": -2.07}, "agreement": "The slab's 4 methods with dispersion agree on the sign, and span 0.29 eV, or 14% of r²SCAN+rVV10's value. RPBE, without dispersion, has the same sign as r²SCAN+rVV10.", "zero_point_term_to_add_eV": {"r²SCAN+rVV10": 0.06}}, {"quantity": "reaction energy", "definition": "The energy of the products apart less that of the reactants apart. It's negative where the step releases energy. The surface after was relaxed from this path's end, and may not be in its lowest form.", "eV": {"r²SCAN+rVV10": -0.06, "HSE06-D3(BJ)": -0.08, "rev-vdW-DF2": -0.12, "RPBE": -0.09, "ωB97M-V": -0.1}, "agreement": "The slab's 4 methods with dispersion agree on the sign, and span 0.06 eV. RPBE, without dispersion, has the same sign as r²SCAN+rVV10.", "zero_point_term_to_add_eV": {"r²SCAN+rVV10": 0.01}}, {"quantity": "reaction energy before anything leaves", "definition": "The energy of the path's end less that of the reactants apart.", "eV": {"r²SCAN+rVV10": -1.9, "HSE06-D3(BJ)": -1.82, "rev-vdW-DF2": -1.64, "RPBE": -0.86, "ωB97M-V": -1.85}, "agreement": "The slab's 4 methods with dispersion agree on the sign, and span 0.26 eV, or 14% of r²SCAN+rVV10's value. RPBE, without dispersion, has the same sign as r²SCAN+rVV10.", "zero_point_term_to_add_eV": {"r²SCAN+rVV10": 0.06}}, {"quantity": "desorption energy of what leaves", "definition": "The energy of the products apart less that of the path's end. It includes the surface's relaxation afterwards, and no barrier to it was searched for.", "eV": {"r²SCAN+rVV10": 1.84, "HSE06-D3(BJ)": 1.74, "rev-vdW-DF2": 1.52, "RPBE": 0.77, "ωB97M-V": 1.75}, "agreement": "The slab's 4 methods with dispersion agree on the sign, and span 0.32 eV, or 17% of r²SCAN+rVV10's value. RPBE, without dispersion, has the same sign as r²SCAN+rVV10.", "zero_point_term_to_add_eV": {"r²SCAN+rVV10": -0.05}}], "rate_constants": {"about": "log₁₀ of rates in s⁻¹ over one saddle at one site, by harmonic transition-state theory. Each takes its method's energies, and r²SCAN+rVV10's quantum vibrations of the atoms that the zero-point terms cover, with those under 50 cm⁻¹ raised to that. The spread is that of the methods with dispersion. It isn't the whole error, since tunnelling, other paths, anharmonic motion and the other atoms' entropy are left out. None is given where a barrier is too low for the theory, or from a molecule that the method binds by under 3kT. They haven't been checked against measurements, and aren't rates of growth or etching.", "tables": [{"of": "From the adsorbed complex over the saddle. The molecule can desorb instead, so this doesn't rank gases by how readily they react. The products lie above this saddle, so the whole step can be far slower.", "rates": [{"celsius": 150, "log10_per_second": {"r²SCAN+rVV10": -3.1, "HSE06-D3(BJ)": -4.7, "rev-vdW-DF2": -2.0, "RPBE": -1.5, "ωB97M-V": -2.6}, "spread_in_decades": 2.7}, {"celsius": 250, "log10_per_second": {"r²SCAN+rVV10": -0.1, "HSE06-D3(BJ)": -1.3, "rev-vdW-DF2": 0.8, "RPBE": 1.2, "ωB97M-V": 0.3}, "spread_in_decades": 2.1}, {"celsius": 350, "log10_per_second": {"r²SCAN+rVV10": 2.0, "HSE06-D3(BJ)": 0.9, "rev-vdW-DF2": 2.7, "RPBE": 3.1, "ωB97M-V": 2.3}, "spread_in_decades": 1.8}]}, {"of": "Backwards from the path's end over the saddle. The molecule can desorb instead, so this doesn't rank gases by how readily they react.", "rates": [{"celsius": 150, "log10_per_second": {"r²SCAN+rVV10": -0.9, "HSE06-D3(BJ)": -1.3, "rev-vdW-DF2": 0.0, "RPBE": 0.3, "ωB97M-V": -0.4}, "spread_in_decades": 1.3}, {"celsius": 250, "log10_per_second": {"r²SCAN+rVV10": 1.7, "HSE06-D3(BJ)": 1.3, "rev-vdW-DF2": 2.3, "RPBE": 2.6, "ωB97M-V": 2.0}, "spread_in_decades": 1.0}, {"celsius": 350, "log10_per_second": {"r²SCAN+rVV10": 3.4, "HSE06-D3(BJ)": 3.1, "rev-vdW-DF2": 3.9, "RPBE": 4.2, "ωB97M-V": 3.7}, "spread_in_decades": 0.8}]}]}, "notes": ["The bond Al105–F99 is already made at the path's start, so the reagent is chemically bound there, and any barrier to that bond's forming is unknown."], "states": {"about": "All of these are r²SCAN+rVV10's, unless a key names another method. An atom's number is its place in the cell, and a bonded neighbour is any atom within about 1.3 times the sum of the covalent radii, which at a saddle can be a mere contact. Energies count from the surface before the step, with any arriving gas far away. An imaginary wavenumber is from DFT's curvature along a direction that the optimiser's model gave, so its size is a lower limit. Stiff vibrations are the harmonic ones above 1300 cm⁻¹, of the atoms around the reacting bonds alone. A slab's gap and edges are those of the whole thin slab at its k-points, surface states and underside included, so they aren't the material's own. Where a molecule has no bound empty level, its LUMO is a state of its box. The dipole is the whole cell's, and is positive where its positive end is on top.", "in_order": [{"state": "the surface before the step", "is": "a minimum", "lengths_Å": {"F99–Al17": 1.64}, "bonded_neighbours_Å": {"Al17": "F99 1.64, F79 1.80, F37 1.80, F102 1.83, F95 1.86", "F99": "Al17 1.64"}, "bader_charges_e": {"Al17": 2.64, "F99": -0.86}, "gap_eV": {"r²SCAN+rVV10": 6.56, "HSE06-D3(BJ)": 7.94}, "band_edges_from_the_vacuum_eV": {"r²SCAN+rVV10": {"highest_filled": -9.36, "lowest_empty": -2.8}, "HSE06-D3(BJ)": {"highest_filled": -10.57, "lowest_empty": -2.63}}, "dipole_e_Å": 0.62}, {"state": "the arriving gas", "is": "a molecule of AlC₂H₆Cl", "lengths_Å": {"Al105–C107": 1.94}, "bonded_neighbours_Å": {"Al105": "C111 1.94, C107 1.94, Cl106 2.11", "C107": "H108 1.09, H110 1.09, H109 1.09, Al105 1.94"}, "bader_charges_e": {"Al105": 2.36, "C107": -0.77}, "homo_lumo_gap_eV": {"r²SCAN+rVV10": 5.82, "HSE06-D3(BJ)": 6.49}}, {"state": "the adsorbed complex", "is": "a minimum off the path, the lowest that was found with the gas whole, which may lie at another site", "energy_eV": -2.12, "lengths_Å": {"Al105–C107": 1.93, "Al105–F83": 1.85, "Cl106–Al19": 2.31}, "bonded_neighbours_Å": {"Al19": "F40 1.78, F27 1.79, F71 1.80, F74 1.80, F58 1.82, Cl106 2.31", "F83": "Al15 1.80, Al105 1.85", "Al105": "F83 1.85, C107 1.93, C111 1.94, Cl106 2.37", "Cl106": "Al19 2.31, Al105 2.37", "C107": "H110 1.09, H109 1.09, H108 1.09, Al105 1.93"}, "bader_charges_e": {"Al19": 2.64, "F83": -0.91, "Al105": 2.42, "Cl106": -0.83, "C107": -0.77, "sum over the atoms from the gas": 0.1}, "gap_eV": {"r²SCAN+rVV10": 4.56, "HSE06-D3(BJ)": 5.4}, "dipole_e_Å": 0.74, "other_bonds_since_the_reactants": "Al19–Cl106 and F83–Al105 formed, and Al16–F83 parted"}, {"state": "the path's start", "is": "a minimum", "energy_eV": -0.99, "lengths_Å": {"C107–Al17": 2.15, "Al105–F99": 1.78, "Al105–C107": 2.11, "F99–Al17": 1.83}}, {"state": "the saddle", "is": "a saddle", "energy_eV": -0.78, "lengths_Å": {"C107–Al17": 2.01, "Al105–F99": 1.73, "Al105–C107": 2.57, "F99–Al17": 1.95}, "angles_deg": {"Al105–C107–Al17": 81, "F99–Al17–C107": 86, "C107–Al105–F99": 75, "Al17–F99–Al105": 109}, "imaginary_wavenumber_per_cm": 113, "bonded_neighbours_Å": {"Al17": "F79 1.80, F37 1.83, F102 1.95, F99 1.95, F95 2.00, C107 2.01", "F99": "Al105 1.73, Al17 1.95", "Al105": "F99 1.73, C111 1.92, Cl106 2.10", "C107": "H108 1.09, H109 1.10, H110 1.11, Al17 2.01"}, "bader_charges_e": {"Al17": 2.6, "F99": -0.92, "Al105": 2.46, "C107": -0.71}, "gap_eV": {"r²SCAN+rVV10": 5.71, "HSE06-D3(BJ)": 6.55}, "dipole_e_Å": 1.33}, {"state": "the path's end", "is": "a minimum", "energy_eV": -1.9, "lengths_Å": {"C107–Al17": 1.92, "Al105–F99": 1.65, "Al105–C107": 4.57, "F99–Al17": 3.87}, "bonded_neighbours_Å": {"Al17": "F79 1.81, F37 1.82, F95 1.90, F102 1.90, C107 1.92", "F99": "Al105 1.65", "Al105": "F99 1.65, F31 1.83, C111 1.92, Cl106 2.25", "C107": "H108 1.09, H109 1.09, H110 1.09, Al17 1.92"}, "bader_charges_e": {"Al17": 2.56, "F99": -0.88, "Al105": 2.5, "C107": -0.74}, "gap_eV": {"r²SCAN+rVV10": 5.39, "HSE06-D3(BJ)": 6.27}, "dipole_e_Å": 1.23, "other_bonds_since_the_reactants": "Al19–Cl106 and F31–Al105 formed"}, {"state": "the surface after the step", "is": "a minimum", "lengths_Å": {"C107–Al17": 1.92}, "stiff_vibrations_per_cm": [1451, 1454, 3023, 3084, 3111], "bonded_neighbours_Å": {"Al17": "F79 1.82, F37 1.83, F102 1.87, F95 1.90, C107 1.92", "C107": "H109 1.09, H108 1.09, H110 1.09, Al17 1.92"}, "bader_charges_e": {"Al17": 2.56, "C107": -0.75}, "gap_eV": {"r²SCAN+rVV10": 5.49, "HSE06-D3(BJ)": 6.37}, "band_edges_from_the_vacuum_eV": {"r²SCAN+rVV10": {"highest_filled": -7.87, "lowest_empty": -2.38}, "HSE06-D3(BJ)": {"highest_filled": -8.58, "lowest_empty": -2.21}}, "dipole_e_Å": 0.96}, {"state": "the leaving gas", "is": "a molecule of AlCH₃ClF", "lengths_Å": {"Al105–F99": 1.64}, "stiff_vibrations_per_cm": [1442, 1443, 3028, 3099, 3122], "bonded_neighbours_Å": {"F99": "Al105 1.64", "Al105": "F99 1.64, C111 1.92, Cl106 2.09"}, "bader_charges_e": {"F99": -0.89, "Al105": 2.44}, "homo_lumo_gap_eV": {"r²SCAN+rVV10": 6.89, "HSE06-D3(BJ)": 7.41}}]}, "structures": {"about": "Positions in Å of the reacting groups and the atoms that hold them, with the vacuum along +z. The minima and saddles are r²SCAN+rVV10's. The slab is periodic in its plane, so two bonded atoms may be printed a cell apart.", "the path's start": "Al17 8.93 16.87 15.14; Al19 14.81 16.70 14.12; F31 12.00 12.94 16.10; F37 7.16 16.90 14.82; F79 10.70 17.04 14.86; F95 8.95 18.77 14.77; F99 9.07 15.21 15.89; F102 8.98 15.81 13.53; Al105 9.43 15.67 17.57; Cl106 11.51 15.83 17.87; C107 8.84 17.65 17.15; H108 9.61 18.42 17.10; H109 7.88 18.12 16.93; H110 8.72 17.48 18.23; C111 8.32 14.69 18.81; H112 8.44 15.05 19.83; H113 7.26 14.74 18.56; H114 8.61 13.64 18.81", "the saddle": "Al17 8.96 16.80 15.17; Al19 14.80 16.70 14.11; F31 11.82 13.08 16.07; F37 7.17 16.85 14.81; F79 10.71 17.02 14.79; F95 8.96 18.77 14.79; F99 9.37 14.98 15.74; F102 8.96 15.78 13.51; Al105 10.25 15.02 17.23; Cl106 12.13 15.96 17.33; C107 8.97 17.25 17.13; H108 9.70 18.03 17.34; H109 7.98 17.69 17.30; H110 9.02 16.55 17.99; C111 9.57 13.85 18.59; H112 9.77 14.22 19.59; H113 8.49 13.69 18.50; H114 10.05 12.87 18.50", "the path's end": "Al17 8.87 16.92 15.10; Al19 14.74 16.69 14.31; F31 12.49 13.72 15.91; F37 7.10 16.90 14.69; F79 10.66 17.08 14.83; F95 8.88 18.79 14.82; F99 11.66 15.69 17.50; F102 8.97 15.62 13.72; Al105 13.01 14.76 17.32; Cl106 14.61 16.19 16.62; C107 8.74 16.34 16.93; H108 9.46 16.83 17.58; H109 7.74 16.51 17.32; H110 8.94 15.26 17.03; C111 13.73 13.59 18.66; H112 14.10 14.15 19.52; H113 12.99 12.88 19.02; H114 14.58 13.01 18.27"}, "notes_on_the_results": {"doubts": ["The path's start lies 1.13 eV above the adsorbed complex. No path up to it was converged, so a higher saddle may lie there.", "In the adsorbed complex, from which the barrier counts, the gas is bonded to Al19 and F83 and not to the reacting site. In r²SCAN+rVV10 1.13 eV of that value is its move from there to the path's start."]}, "run_times": ["search for a molecule's low forms with the learned potential OrbMol-v2, 2 runs (7 to 10 atoms): 16 to 21 s each on 8 vCPUs (AMD EPYC).", "search for the step's paths with the learned potential PET-MAD and D3(BJ) (114 atoms): 4,547 s on 16 vCPUs (Intel Xeon).", "r²SCAN+rVV10 relaxation, with the learned potential PET-MAD choosing the steps, 6 runs (104 to 114 atoms): 37 to 167 s each on 16 vCPUs (AMD EPYC, Intel Xeon).", "r²SCAN+rVV10 single point, with a search for lower electronic states, 9 runs (104 to 114 atoms): 44 to 171 s each on 16 vCPUs (AMD EPYC, Intel Xeon).", "r²SCAN+rVV10 relaxation of a molecule in the DFT code, with the learned potential PET-MAD choosing the steps, 3 runs (7 to 10 atoms): 19 to 38 s each on 8 vCPUs (AMD EPYC, Intel Xeon).", "r²SCAN+rVV10 single point of a molecule in the DFT code, with a search for lower electronic states, 5 runs (7 to 10 atoms): 25 to 54 s each on 8 vCPUs (AMD EPYC, Intel Xeon).", "r²SCAN+rVV10 search for saddles and their ends in the DFT code, with the learned potential PET-MAD choosing the steps (114 atoms): 974 s on 16 vCPUs (Intel Xeon).", "rev-vdW-DF2 single point of a molecule in the DFT code, with a search for lower electronic states, 4 runs (7 to 10 atoms): 18 to 47 s each on 8 vCPUs (AMD EPYC, Intel Xeon).", "RPBE single point of a molecule in the DFT code, with a search for lower electronic states, 4 runs (7 to 10 atoms): 11 to 37 s each on 8 vCPUs (AMD EPYC, Intel Xeon).", "HSE06-D3(BJ) single point of a molecule in the DFT code, with a search for lower electronic states, 4 runs (7 to 10 atoms): 32 to 57 s each on 8 vCPUs (AMD EPYC, Intel Xeon).", "ωB97M-V single point of a molecule in the DFT code, with a search for lower electronic states, 2 runs (7 to 10 atoms): 50 to 136 s each on 8 vCPUs (AMD EPYC, Intel Xeon).", "rev-vdW-DF2 single point, with a search for lower electronic states, 3 runs (104 to 107 atoms): 31 to 259 s each on 16 vCPUs (AMD EPYC, Intel Xeon).", "RPBE single point, with a search for lower electronic states, 3 runs (104 to 107 atoms): 21 to 102 s each on 16 vCPUs (AMD EPYC, Intel Xeon).", "HSE06-D3(BJ) single point, with a search for lower electronic states, 2 runs (104 to 107 atoms): 155 to 407 s each on 16 vCPUs (AMD EPYC, AMD EPYC 9755).", "ωB97M-V single point, with a search for lower electronic states, 2 runs (104 to 107 atoms): 1,062 to 1,218 s each on 16 vCPUs (AMD EPYC 9755, Intel Xeon).", "rev-vdW-DF2 single points on 4 structures in the DFT code, with a search for lower electronic states (114 atoms): 758 s on 16 vCPUs (Intel Xeon).", "RPBE single points on 4 structures in the DFT code, with a search for lower electronic states (114 atoms): 155 s on 16 vCPUs (AMD EPYC).", "HSE06-D3(BJ) single points on 4 structures in the DFT code, with a search for lower electronic states (114 atoms): 63 s on one H100.", "ωB97M-V single points on 4 structures in the DFT code, with a search for lower electronic states (114 atoms): 149 s on one H100.", "r²SCAN+rVV10 force constants by finite differences in the DFT code, 5 runs (104 to 114 atoms): 602 to 2,573 s each on 16 vCPUs (AMD EPYC, Intel Xeon).", "r²SCAN+rVV10 force constants by finite differences in the DFT code, 2 runs (7 to 10 atoms): 241 to 708 s each on 8 vCPUs (AMD EPYC, Intel Xeon).", "search for bound states with the learned potential PET-MAD and D3(BJ) (114 atoms): 260 s on 16 vCPUs (Intel Xeon).", "HSE06-D3(BJ) single point, with a search for lower electronic states (104 atoms): 11 s on one H200.", "ωB97M-V single point, with a search for lower electronic states (104 atoms): 33 s on one H200.", "search for low forms with the learned potential PET-MAD and D3(BJ) (107 atoms): 778 s on 16 vCPUs (Intel Xeon).", "r²SCAN+rVV10 relaxation of a molecule in the DFT code, with the learned potential OrbMol-v2 choosing the steps, 2 runs (7 to 10 atoms): 19 to 20 s each on 16 vCPUs (AMD EPYC).", "a run of the DFT code that needed more memory, 2 runs (7 to 10 atoms): 33 to 47 s each on 8 vCPUs (AMD EPYC).", "ωB97M-V single point of a molecule in the DFT code, with a search for lower electronic states, 2 runs (7 to 10 atoms): 16 to 17 s each on one H200."]}